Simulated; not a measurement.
{"formula": "BaMoO4", "space_group": "I4_1/a", "property": "how the gap and the moments change with volume and pressure", "method": {"name": "a calculation under pressure, starting from the crystal as relaxed in PBEsol", "program": "our DFT code", "run_in": "PBEsol", "as_run": ["Our DFT code calculated the response to pressure, in PBEsol."], "in_general": "The crystal is held at 2% less and more volume, or 1% if its gap is narrow, with its shape and atoms relaxed, in the ground state's own method and magnetic order. The gap is that method's own, and not a hybrid's. No slope counts where the two sides differ widely, as when another band edge or spin state takes over. Our DFT code or VASP gives each cell's forces, stress, moments and levels. Our DFT code relaxes the atoms, and our own scripts do so for VASP, whose stress they correct for its cutoff. They also choose the cells and take differences."}, "structure": {"origin_choice": 2, "cell": {"a": 5.574, "c": 12.637}, "sites": [["Ba", "4a", 0, 0.25, 0.125], ["Mo", "4b", 0, 0.25, 0.625], ["O", "16f", 0.1238, 0.0167, 0.7033]], "relaxed_in": "PBEsol", "starting_structure": "a measured one from the Crystallography Open Database"}, "values": {"gap's_slope_with_the_logarithm_of_the_volume_in_eV": -0.03, "gap's_slope_with_pressure_in_meV_per_GPa": 0.4, "least_direct_gap's_slope_with_the_logarithm_of_the_volume_in_eV": -0.03, "growth_of_the_moments_for_1%_more_volume_in_%": null, "bulk_modulus_under_hydrostatic_pressure_in_GPa": 63}, "notes_on_the_results": {"notes": ["Our DFT code calculated the response to pressure, in PBEsol.", "Under pressure: with 2% less and more volume (steps of 0.02 in ln V), and the shape and atoms relaxed, the pressure changes by +1.32 and −1.20 GPa, which is a bulk modulus of 62.9 GPa. Each 1% of volume changes a by 0.28% and c by 0.44%.", "The PBEsol gap changes by +2 meV when squeezed and by +1 meV when stretched, so dE/d ln V is −0.03 eV and dE/dP is 0.4 meV per GPa.", "The gap stays direct, so the least direct gap has the same slope."]}, "run_times": {"this_calculation": ["Our DFT code, PBEsol relaxation in a fixed cell, 7 runs (12 atoms, 200 k-points): from 5 s (1 step) to 26 s (3 steps) on 16 vCPUs (Intel Xeon), summing to 1.9 min.", "Our DFT code, PBEsol single point with band energies, 3 runs (12 atoms, 4×4×4 k-mesh): from 11 s (bands at 24 k-points) to 18 s (bands at 44 k-points) on 4 vCPUs (Intel Xeon), summing to 41 s.", "Together these used 32 vCPU-minutes."]}}